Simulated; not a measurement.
{"formula": "MgCd3", "space_group": "P6_3/mmc", "property": "optical response and colour of a metal", "method": {"name": "r²SCAN", "program": "dft", "known_error": "In our tests on 21 metals, its reflectance near 633 nm missed the measured one by 4 percentage points in the median, but by 19 to 28 in copper, TiN and AuAl₂, and in an earlier test by 38 in VN."}, "notes": ["The spectrum is that of independent particles, without local fields or spin–orbit coupling. The free electrons' damping isn't calculated, but taken as 0.1 eV. The transitions between bands are smeared by 0.1 eV, and their lifetimes, which would smooth peaks and dips, are left out.", "A reflectance is a flat surface's at normal incidence, and the colour is that of its mirror reflection in daylight. They and ε are means over polarisations. The film is free-standing and has that mean ε, and the sunlight is AM1.5G. The sphere is far smaller than the wavelength, and a value for a range is a mean over photon energy.", "The lowest plasmon is taken as the first energy at which ε₁ rises through zero with an ε₂ under 2, or under 5 if that zero is sharp. The strongest peak of energy loss can lie far higher. Over 8 eV ε₁ often grazes zero, so the plasmon can be many eV wide, and another zero could have counted. Its energy hasn't been tested against measurement."], "values": {"unscreened_plasma_energy_of_free_electrons_eV": 6.78, "least_unscreened_plasma_energy_over_polarisations_eV": 6.69, "polarisation_of_plasmon_and_onset": "none, as they are those of the mean ε", "lowest_plasmon_eV": 8.66, "interband_onset_eV": null, "reflectance_percent": {"450 nm": 88, "550 nm": 87, "633 nm": 85, "650 nm": 85}, "permittivity_at_633_nm": {"ε1": -36, "ε2": 21}, "interband_ε2": {"0.5 eV": 89, "0.75 eV": 99, "1 eV": 127, "1.25 eV": 75, "1.5 eV": 35, "2 eV": 19, "3 eV": 4.6, "5 eV": 0.7}, "plasmonic_quality_−ε1/ε2_at_633_nm": 1.7, "colour_CIELAB": {"L*": 95, "a*": 0, "b*": -1, "C*": 1}, "sunlight_absorbed_by_an_opaque_piece_percent": 14, "daylight_through_a_10_nm_film_percent": 15, "width_of_hyperbolic_range_eV": 0.0, "absorption_of_a_small_sphere_in_water_um2_per_um3": {"400 to 700 nm": 4.9, "700 to 1350 nm": 1.2}, "mean_interband_ε2_from_800_to_2500_nm": 88}, "structure": {"cell": {"a": 6.308, "c": 4.879}, "sites": [["Mg", "2c", "1/3", "2/3", 0.25], ["Cd", "6h", 0.833, 0.666, 0.25]], "relaxed_in": "r²SCAN", "starting_structure": "a measured one from the Crystallography Open Database"}, "ground_state": {"method": "r²SCAN", "program": "dft", "energy_above_hull_meV_per_atom": 0, "magnetic_order": "none"}, "notes_on_the_results": {"notes": ["The free electrons' plasma energy is 6.78 eV (6.7 across c and 7.0 along c). With the transitions between bands, the lowest plasmon lies at 8.66 eV, where the mean ε₁ rises through zero and ε₂, with the free electrons' part, is 0.15.", "Up to 8 eV, the mean ε₂ of the transitions between bands has a local peak of 126 at 1.0 eV. It is already over 1 at 0.3 eV, the lowest energy that is looked at, so no onset is given. But it falls under 1 higher up. Counting only energies below 5 eV, it stays there longest from 4.52 eV, and that stretch lasts up to 20 eV, as far as is looked. A clear window, in which it stays under 1 just above the plasmon, is looked for only where the plasmon lies under 5 eV.", "The absorption of a small sphere of it in water has no strong, clear peak between 0.5 and 5 eV, but rises to 210 μm² per μm³ by 5 eV. The sphere's plasmon needs ε₁ near −3.5 and a small ε₂."]}, "run_times": {"this_property": ["r²SCAN single point with independent-particle optics (8 atoms, 441 k-points, 49 empty bands): 26 min on 4 vCPUs (AMD EPYC)."]}}